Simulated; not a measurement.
{"material": "amorphous Al₅₈Si₂₈Ca₁₄ oxide", "nominal_atomic_percent": {"Al": 22.57, "Ca": 5.45, "O": 61.09, "Si": 10.89}, "how_its_cells_were_made": "The learned potential PET-MAD-S 1.6 cooled 6 melts of about 101 atoms (starting temperature 3500 to 4300 K) at 77 to 94 K/ps, with its pressure corrected to DFT's, to 45% of their starting temperature, and then to 300 K in a few ps. VASP, in r²SCAN+rVV10 without spin, then relaxed each glass's atoms and volume at 0 K. Springs kept the hot anions from pairing. So fast a quench leaves more disorder than a real glass has, and the composition may really crystallise or unmix.", "cell": "Number 5 of 6. One cell's values scatter about the glass's.", "atoms_in_the_cell": {"Al": 24, "Ca": 5, "O": 63, "Si": 11}, "structure": {"method": "A learned potential's quench, last relaxed in r²SCAN+rVV10 by our DFT code.", "cubic_cell_side_angstrom": 10.774, "positions_angstrom": {"Al": [[5.85, 4.45, 8.09], [8.15, 5.55, 10.04], [9.26, 2.32, 5.76], [3.87, 9.13, 1.61], [5.84, 8.53, 4.05], [5.83, 9.84, 9.86], [4.88, 9.56, 6.91], [9.04, 4.21, 7.81], [1.06, 2.61, 7.52], [8.53, 8.41, 10.26], [6.01, 1.7, 5.96], [10.6, 9.58, 8.9], [10.26, 6.95, 4.35], [5.72, 4.02, 0.46], [0.41, 4.63, 10.09], [8.18, 0.08, 4.43], [5.04, 6.39, 5.93], [6.38, 7.34, 8.22], [4.74, 1.36, 0.76], [5.75, 1.87, 8.66], [1.99, 8.52, 7.69], [2.06, 5.36, 4.59], [9.13, 7.4, 7.06], [1.18, 2.59, 4.37]], "Ca": [[2.41, 4.32, 1.41], [5.23, 4.08, 3.47], [8.76, 2.87, 2.22], [2.81, 8.27, 4.48], [5.79, 7.0, 1.12]], "O": [[6.23, 10.24, 4.31], [7.56, 4.14, 3.53], [1.14, 4.33, 8.3], [3.2, 9.22, 6.74], [1.16, 6.75, 3.97], [9.43, 8.3, 8.56], [8.67, 9.31, 3.75], [1.49, 8.61, 9.41], [7.14, 7.2, 9.78], [7.9, 8.6, 1.18], [9.68, 0.14, 5.53], [10.14, 2.63, 4.25], [3.17, 2.02, 0.46], [6.25, 5.34, 5.27], [5.45, 0.45, 7.09], [0.66, 9.67, 7.23], [1.61, 5.98, 10.19], [7.7, 1.41, 5.6], [9.52, 4.44, 9.58], [7.17, 4.95, 0.55], [1.0, 3.15, 0.02], [5.23, 8.17, 5.66], [5.34, 1.9, 4.32], [1.95, 1.73, 8.76], [5.16, 6.06, 7.69], [1.03, 9.79, 4.52], [10.58, 10.61, 2.28], [4.59, 4.98, 1.42], [10.76, 5.07, 1.29], [3.63, 6.0, 5.0], [7.6, 10.05, 9.76], [7.45, 7.48, 6.9], [9.97, 5.84, 7.43], [2.39, 9.71, 2.38], [5.44, 8.85, 8.43], [5.34, 3.53, 9.54], [1.03, 0.51, 0.09], [1.68, 6.89, 7.27], [10.04, 2.75, 7.33], [9.57, 7.16, 2.66], [5.83, 2.56, 1.4], [6.95, 7.44, 3.26], [9.13, 1.08, 0.32], [7.49, 4.95, 8.42], [4.85, 0.29, 2.18], [0.74, 7.69, 1.1], [2.18, 3.94, 3.61], [5.17, 0.72, 9.9], [9.32, 6.78, 0.02], [8.92, 6.07, 4.94], [5.25, 9.18, 0.52], [10.04, 9.46, 10.65], [1.7, 1.34, 3.26], [3.24, 7.79, 0.54], [0.96, 4.85, 5.81], [10.13, 8.18, 5.7], [1.64, 2.18, 5.98], [8.31, 3.9, 6.11], [9.77, 0.34, 8.68], [7.5, 1.8, 8.98], [4.5, 8.26, 3.0], [7.54, 1.01, 2.97], [5.67, 2.96, 7.15]], "Si": [[1.27, 10.62, 3.06], [1.82, 1.84, 10.34], [1.82, 7.51, 10.67], [0.82, 5.53, 7.24], [8.48, 0.69, 9.56], [8.24, 8.23, 2.67], [7.8, 4.91, 4.91], [10.34, 6.61, 1.27], [10.73, 9.75, 5.74], [10.37, 0.05, 0.69], [5.94, 0.79, 3.27]]}}, "density": {"method": "The volume that VASP's r²SCAN+rVV10 gave after the learned potential's quench.", "known_error": "It was 4% from the measured density (root mean square) in 45 oxide glasses and dense films.", "g_per_cm3": 2.87}, "thermal_conductivity": {"method": "Calculated by the harmonic theory of Allen and Feldman, in r²SCAN+rVV10 without spin, by our plane-wave PAW DFT code. That relaxed the cell's atoms again at its volume, to 0.003 eV/Å, and found its force constants by perturbation theory, at 500 eV and Γ. They were interpolated to 4×4×4 wavevectors, with the long-ranged forces of the Born charges. A mode's diffusivity sums its couplings to the others by the heat flux, and we gave that sum's delta function a Gaussian's standard deviation of 1.4 meV, which is four spacings of the lower half of the modes. The modes have Bose–Einstein statistics, and the structure is frozen at every temperature. Anharmonicity, the long free paths of sound waves, any electrons' heat and a film's interfaces are left out.", "known_error": "It usually reads low, and it failed its check on films. For about 55 bulk oxide glasses at room temperature, it gave a median 0.8 of the measured value, and 0.65 to 1.1 for eight in ten. About a quarter of those were measured as diffusivities, which we multiplied by our own heat capacities. For 19 oxide and nitride films the median was 0.8 too, but that range was 0.5 to 1.6, and it predicted the changes between one laboratory's films no better than assuming none. In–Zn and In–Ga–Zn oxides read 0.45 to 0.75, and no oxide of Hf or Zr could be checked. Other temperatures are nearly unchecked, and the cold values can be much lower still, as Si₃N₄'s was at 100 K.", "at_300_k_w_per_m_k": 1.12, "along_x_y_and_z_at_300_k_w_per_m_k": [1.09, 1.1, 1.17], "by_temperature_w_per_m_k": {"100 K": 0.478, "150 K": 0.721, "200 K": 0.898, "250 K": 1.03, "300 K": 1.12, "400 K": 1.24, "500 K": 1.31, "600 K": 1.36}}, "dielectric_response": {"method": "Perturbation theory in r²SCAN+rVV10 by our DFT code, on a shifted 2×2×2 mesh, with the ions' part from the harmonic modes at Γ. One soft mode can dominate that part in a cell.", "known_error": "These weren't themselves checked against measurements. In 356 oxide cells both constants were a median 2% above those of a method in VASP, whose static constant erred by about 25% against measured oxides. That one was 1.6 to 1.8 times too high for five of nine films with much La or Zr, and only 0.4 to 0.6 of the four highest measured constants, those of Nb₂O₅, SrTa₂O₆, LaLuO₃ and a bismuth borate.", "electronic_dielectric_constant": 2.64, "static_dielectric_constant": 7.82, "mean_born_charges_e": {"Al": 2.7, "Ca": 2.36, "O": -1.76, "Si": 3.12}}, "run_times": ["r²SCAN+rVV10 relaxation, perturbation theory with a field and Allen–Feldman sums in our DFT code (103 atoms): 382 s on 16 vCPUs (AMD EPYC)."]}